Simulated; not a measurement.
{"formula": "NbRhIrIn", "space_group": "I-4m2", "property": "electric field gradients and quadrupole couplings", "method": {"name": "r²SCAN", "program": "dft", "known_error": "These runs use's own PAW data, which differ from the ground state's."}, "notes": ["The gradients are for atoms at rest. Vzz is the tensor's principal value of largest size. A coupling is the size of eQVzz/h, for the isotope's tabulated quadrupole moment Q (Stone, IAEA, INDC(NDS)-0833, 2021).", "Spin–orbit coupling is left out, which can move the gradients at and beside Ir and In. In our tests it moved some heavy elements' by next to nothing, and Bi's in Bi₂Se₃ by over half."], "caution": "Some of these results are doubtful; see the notes after them.", "values": {"sites": {"Nb": {"Vzz_1e21_V_per_m2": -1.11, "asymmetry": 0.0, "isotope": "93Nb", "quadrupole_coupling_size_MHz": 8.62, "highest_NQR_line_MHz": 1.44}, "Rh": {"Vzz_1e21_V_per_m2": -3.73, "asymmetry": 0.0}, "Ir": {"Vzz_1e21_V_per_m2": -6.13, "asymmetry": 0.0, "Vzz_axis": "along c", "isotope": "191Ir", "quadrupole_coupling_size_MHz": 121, "highest_NQR_line_MHz": 60.4}, "In": {"Vzz_1e21_V_per_m2": 4.06, "asymmetry": 0.0, "isotope": "115In", "quadrupole_coupling_size_MHz": 75.7, "highest_NQR_line_MHz": 12.6}}}, "structure": {"cell": {"a": 4.15, "c": 7.499}, "sites": [["Nb", "2a", 0, 0, 0], ["Rh", "2c", 0, 0.5, 0.25], ["Ir", "2d", 0, 0.5, 0.75], ["In", "2b", 0, 0, 0.5]], "relaxed_in": "r²SCAN", "starting_structure": "a calculated one from the Alexandria database"}, "ground_state": {"method": "r²SCAN", "program": "dft", "energy_above_hull_meV_per_atom": 66, "magnetic_order": "none"}, "notes_on_the_results": {"notes": ["By Löwdin's projections in the DFT code, Ir's d orbitals hold 8.02 electrons, and dxy + dx²−y² − (dxz + dyz)/2 − dz² is −0.06, with z along the axis of Vzz. These counts move charge from anions to cations, so they compare only between sites with like neighbours, and to about 0.03 electron. A positive imbalance makes Vzz more positive, but uneven p orbitals, which aren't counted, often outweigh it.", "The gradient at Ir is less sure than the known error says.", "At Nb, Rh and In, a coarser mesh of k-points may change the gradient by up to a quarter, or by 0.04 × 10²¹ V/m² where it is small."]}, "run_times": {"this_property": ["r²SCAN single point with electric field gradients (4 atoms, 16,000 k-points): 3.0 min on 4 vCPUs (Intel Xeon).", "r²SCAN single point with electric field gradients on a coarser k-mesh as a check (4 atoms, 6,400 k-points): 64 s on 4 vCPUs (Intel Xeon).", "r²SCAN single point (4 atoms, 3,456 k-points): 57 s on 4 vCPUs (Intel Xeon).", "Together these used 20 vCPU-minutes."]}}